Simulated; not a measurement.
{"formula": "LiAg", "space_group": "I4_1/amd", "property": "orbital make-up of the electronic states", "method": {"name": "r²SCAN, with Löwdin's projections of the states", "program": "our DFT code", "known_error": "In our tests on 61 crystals, our DFT code and VASP agreed within 0.05 eV on a centre and 1 point on a share nine times in ten, but another choice of orbitals often changes a share by 10 to 60% of itself, and typically moves a centre by 0.1 eV, or by 0.3 for an early metal's d and 0.7 for a metal's p."}, "notes": ["Our DFT code projects the states on free atoms' orbitals, made orthogonal by Löwdin's method, and our own script averages over energy, so counts and shares are approximate.", "A shell's centre is the mean energy of the middle 80% of its filled states, over all its element's atoms, and its marks are the means around their 10% and 90% points. Its count includes its share of the bonds, so a formally empty shell has one too.", "Energies are from the Fermi level, and states are counted down to −12 eV. A shell may have gaps between its marks, so its centre is a mean and needn't be a level. Weight in a distant band can pull a mark far out, and the centre too.", "Densities of states are of both spins, and are converged to about 5%, except beside narrow peaks and in dips. Those at the Fermi level are averaged over about 0.1 eV, so beside a steep edge they take in its tail."], "caution": "Some of these results are doubtful; see the notes after them.", "structure": {"origin_choice": 2, "cell": {"a": 4.637, "c": 6.121}, "sites": [["Li", "4a", 0, 0.75, 0.125], ["Ag", "4b", 0, 0.25, 0.375]], "relaxed_in": "r²SCAN", "starting_structure": "a calculated one from the Materials Project"}, "values": {"filled_shells": {"Ag 4d": {"electrons_per_atom": 9.9, "centre_eV": -4.91, "lower_mark_eV": -5.8, "upper_mark_eV": -3.8}}, "states_at_the_fermi_level_per_eV_per_atom": 0.32, "mean_states_per_eV_per_atom_in_ranges_from_the_fermi_level": {"−1.5 to 0 eV": 0.21, "−0.3 to 0 eV": 0.3, "0 to 0.3 eV": 0.33, "0 to 1.5 eV": 0.32}, "shares_at_the_fermi_level_percent": {"Ag 4d": 5, "the rest": 95}, "states_at_the_fermi_level_per_eV_per_atom_of_its_element": {"Ag 4d": 0.032}}, "ground_state": {"method": "r²SCAN", "program": "our DFT code", "energy_above_hull_meV_per_atom": 17, "magnetic_order": "none"}, "notes_on_the_results": {"notes": ["Within 1.5 eV of the Fermi level the density of states, per eV and atom and averaged over about 0.1 eV, is highest (0.35) at +0.30 eV. Within 1.5 eV of the Fermi level it is lowest (0.13) at −0.85 eV.", "The rest of the states lies in shells that aren't named, such as most elements' outer s, or in no orbital, as between the atoms. At the Fermi level it is so large that the named shells are a poor description. Most metals' empty p shells aren't projected on, so their neighbours' counts and shares take in part of that weight.", "The remaining notes are on the crystal's structure and ground state.", "The crystal lies 17 meV per atom above another structure of this formula, one from Alexandria in space group I4_1/amd too, with much the same sites but 2% smaller in volume."]}, "run_times": {"this_property": ["Our DFT code, r²SCAN single point with density of states (4 atoms, 11×11×11 k-mesh, 20×20×20 k-mesh for the density of states): 22 s on 4 vCPUs (AMD EPYC)."]}}